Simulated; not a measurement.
{"formula": "Ba2ZnIn", "space_group": "P4/mmm", "property": "Bader charges", "method": {"name": "r²SCAN, with Bader's analysis of the density", "program": "our DFT code", "known_error": "In our tests on over 100 crystals, our DFT code's and VASP's mean charges of an element differed by 0.01 e in the median, and by about 0.3 e at most, in perchlorates, where our DFT code's match a calculation with all the electrons."}, "notes": ["A Bader charge is not an oxidation state: in a salt it's usually smaller, and in an alloy it also counts how the atoms share the space.", "Our own script averages the atoms' charges, and gives any maximum of the density on a bond between two like atoms of a non-metal or metalloid to those atoms.", "Electrons between the atoms, as in an electride, count as an atom's unless the density has a maximum there."], "caution": "The crystal's structure or ground state is in some doubt; see the notes after the results.", "structure": {"cell": {"a": 5.955, "c": 4.157}, "sites": [["Ba", "2e", 0, 0.5, 0.5], ["Zn", "1a", 0, 0, 0], ["In", "1c", 0.5, 0.5, 0]], "relaxed_in": "r²SCAN", "starting_structure": "a calculated one from the Alexandria database"}, "values": {"mean_charges_e": {"Ba": 1.09, "Zn": -0.92, "In": -1.27}, "mean_basin_volumes_Å3": {"Ba": 31.6, "Zn": 38.1, "In": 46.0}}, "ground_state": {"method": "r²SCAN", "program": "our DFT code", "energy_above_hull_meV_per_atom": 61, "magnetic_order": "none"}, "notes_on_the_results": {"notes": ["The remaining notes are on the crystal's structure and ground state.", "Another structure of this formula, one from the Materials Project in space group Fm-3m, lies 6 meV per atom below the crystal."]}, "run_times": {"this_property": ["Our DFT code, r²SCAN single point with Bader charges (4 atoms, 1,408 k-points): 19 s on 4 vCPUs (AMD EPYC)."]}}